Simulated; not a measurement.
{"material": "A free film of brookite (Pbca) TiO2 with (210) faces, 4 layers of cations thick, at its crystal's own lattice, bare", "series": ["A free film of TiO2, about 1.5 nm thick, at its crystal's own lattice, bare. What changes is the phase and its face.", "A free film of brookite (Pbca) TiO2 with (210) faces, at its crystal's own lattice, bare. What changes is the thickness.", "A free film of brookite (Pbca) TiO2 with (210) faces, 4 layers of cations thick, at its crystal's own lattice, with both faces ended alike. What changes is the ending."], "method": "Plane-wave PAW DFT in VASP 6.6.1, with static nuclei and a 600 eV cutoff, on a neutral periodic film of Ti32O64 with 14 Å of vacuum and a dipole correction. It was cut from the crystal's r²SCAN+rVV10 structure (indexed on a cell of 9.167, 5.441 and 5.123 Å at 90.0°, 90.0° and 90.0°), with a face of 5.123 × 14.229 Å at 90.0°. Energies are on a 2×1 k-mesh that is shifted off Γ. Levels are on a 2×2 one with Γ, which can miss a band's edge, and so are HSE06's energies, as differences from r²SCAN+rVV10's. One-shot HSE06 is HSE06's energy and levels on r²SCAN+rVV10's orbitals, without self-consistency. There is no vibrational energy, substrate or electrode. The learned potential PET-MAD, with an electrostatic term of ours, relaxed 624 arrangements of a face on 2 cuts of the crystal, with the inside held, and then 27 whole films. With its steps, r²SCAN+rVV10 relaxed 1 structure. No larger cell was searched, and no other phase unless the film fell into it. Every atom was free, with no symmetry. The other functionals' values are single points on that structure and on its crystal's. By our own marks, a film keeps its phase if at most a twentieth of its middle layers' bonds break, as few are new, and as vectors they lie within 0.35 Å of the crystal's on average. A bond that moves by over 1.2 Å counts as broken.", "known_errors": ["r²SCAN+rVV10's bare surface energies, as means over Wulff shapes, against 17 measured on oxides, nearly all by calorimetry on powders: 28% off on average (our mark is 25%), and 7 are too large in size; the changes between them are 79% off (mark 50%), and 37 of 49 go the right way. This missed our marks. The measurements disagree too: monoclinic ZrO2 has 3.45 J/m² by its heat of solution (Radha et al., 2009), and 1.93 by that of adsorbing water (Drazin and Castro, 2015).", "r²SCAN+rVV10's shifts of the outer atoms, against 18 from diffraction on TiO2, Al2O3, MgO and ZnO: 64% off on average (our mark is 40%), and 12 are too large in size; 16 of 18 have the right sign. This missed our marks.", "The crystals' ionisation energies in HSE06, one-shot or self-consistent, against 9 from photoemission on oxides and GaN: 7% off on average (our mark is 10%), and 3 are too large in size; the changes between them are 71% off (mark 50%), and 24 of 27 go the right way. This missed our marks.", "A search with twice the effort, from another seed, found a lower form, by over 0.02 J/m², in 0 of 40 bare films that keep their phase. The largest gain was 0.00 J/m², or 0% of their mean surface energy.", "The records give the forms so found, but a film with no such start may have missed as much.", "In PBEsol, Quantum ESPRESSO's energies for each area differ from VASP's by 1.1% on average, in 82 of our bare films.", "On average over the 83 of our bare TiO2 films that had both, one-shot HSE06 differs from self-consistent HSE06 by 1.2% in the energy for each area, -0.04 eV (-0.4%) in the ionisation energy and +0.40 eV (+10.1%) in the gap.", "All these functionals put the anatase, brookite and α-PbO₂-type crystals under rutile, but calorimetry has the first two 27 and 7 meV per cation over it (Ranade et al., 2002), so comparisons of TiO2's phases are biased against rutile."], "thickness_at_the_crystal's_density_nm": 1.4, "r²SCAN+rVV10_phase": "Of the 120 bonds that its middle has as cut, it has broken 0, and it has made 0 new. As vectors they lie 0.16 Å from the crystal's. The coordination there is 5.8. So it keeps its phase.", "energies": {"about": "The film's energy over that of its crystal, for the area of its two faces, so it's their mean.", "surface_energy_J_per_m2": {"r²SCAN+rVV10": 1.108, "r²SCAN": 0.905, "PBEsol": 0.789, "LDA": 0.965, "one-shot HSE06": 0.765, "spread_as_percent_of_the_main_value": 31}, "the_compound's_usual_phase": "rutile (P4₂/mnm)", "the_film's_energy_over_that_phase's_crystal_meV_per_cation": {"r²SCAN+rVV10": 299.4, "r²SCAN": 228.7, "PBEsol": 182.4, "LDA": 242.8, "one-shot HSE06": 174.9}, "its_own_crystal's_part_of_that_meV_per_cation": {"r²SCAN+rVV10": -15.8, "r²SCAN": -28.7, "PBEsol": -41.9, "LDA": -31.7, "one-shot HSE06": -42.7}}, "r²SCAN+rVV10_stress": {"about": "The film's stress beyond its crystal's, as the mean of its two faces. It's positive where a face would shrink, and x is along the cell's first axis.", "surface_stress_N_per_m": {"xx": -3.04, "yy": 0.06, "xy": 0.0}}, "levels_eV": {"the_top's_vacuum_over_the_bottom's": {"r²SCAN+rVV10": -0.01, "r²SCAN": -0.01, "PBEsol": 0.0, "LDA": 0.0}, "about_the_edges": "Against the vacuum beside each face. The film's own edges are its last filled and first empty levels, wherever in the film they lie. The crystal's edges are those of the bulk, placed by the mean potential at the middle layers' cations, so they leave out surface states and confinement.", "the_film's_own_edges": {"r²SCAN+rVV10": {"top": {"ionisation_energy": 7.56, "electron_affinity": 4.83}, "bottom": {"ionisation_energy": 7.57, "electron_affinity": 4.84}, "gap": 2.73}, "one-shot HSE06": {"top": {"ionisation_energy": 8.25, "electron_affinity": 3.99}, "bottom": {"ionisation_energy": 8.26, "electron_affinity": 4.0}, "gap": 4.26}}, "the_crystal's_edges": {"r²SCAN+rVV10": {"top": {"ionisation_energy": 7.52, "electron_affinity": 4.8}, "bottom": {"ionisation_energy": 7.53, "electron_affinity": 4.8}, "gap": 2.72}, "one-shot HSE06": {"top": {"ionisation_energy": 8.21, "electron_affinity": 3.98}, "bottom": {"ionisation_energy": 8.21, "electron_affinity": 3.98}, "gap": 4.23}}}, "r²SCAN+rVV10_structure": {"about": "Coordinations are Hoppe's effective ones, with their weighted bond lengths. An anion's charge is Bader's, with its hydrogens'. A face's anions are those down to 1.2 Å under its outer layer of cations.", "space_group_within_0.05_A": "P2_1/c", "its_cut_leaves_two_like_faces": true, "the_crystal": {"coordination": 5.8, "bond_A": 1.943, "bader_charge_e": 2.35, "anions": ["16 O on 3 cations at 1.96 Å, -1.18 e"]}, "layers_of_cations_from_the_top": {"coordination": [5.1, 5.8, 5.8, 5.1], "bond_A": [1.912, 1.94, 1.94, 1.912], "bader_charge_e": [2.3, 2.35, 2.35, 2.3]}, "spacings_between_them_A": [3.492, 3.476, 3.492], "their_changes_from_the_crystal's_percent": [-0.4, -0.8, -0.4], "each_face's_anions_and_any_foreign_ones_inside": {"top": ["4 O on 2 cations at 1.83 Å, -1.03 e", "8 O on 3 cations at 1.96 Å, -1.21 e"], "bottom": ["4 O on 2 cations at 1.83 Å, -1.03 e", "8 O on 3 cations at 1.96 Å, -1.21 e"]}, "cell_A": [[5.123, 0.0, 0.0], [0.0, 14.229, 0.0], [0.0, 0.0, 26.8]], "fractional_positions": {"O": "0.4467 0.4354 0.7393; 0.0540 0.9355 0.7393; 0.8388 0.6908 0.7373; 0.6619 0.1908 0.7373; 0.3215 0.7544 0.7174; 0.1792 0.2544 0.7174; 0.9701 0.5102 0.7112; 0.5306 0.0102 0.7112; 0.4664 0.5944 0.6864; 0.0343 0.0944 0.6864; 0.6873 0.8508 0.6811; 0.8134 0.3508 0.6811; 0.1808 0.9074 0.6503; 0.3199 0.4074 0.6503; 0.9646 0.6731 0.6485; 0.5361 0.1732 0.6484; 0.4640 0.7264 0.6111; 0.0367 0.2264 0.6111; 0.6874 0.4894 0.6092; 0.8134 0.9894 0.6092; 0.3109 0.0500 0.5822; 0.1899 0.5500 0.5822; 0.9645 0.8063 0.5746; 0.5362 0.3063 0.5746; 0.4593 0.8880 0.5554; 0.0414 0.3880 0.5554; 0.8167 0.6451 0.5482; 0.6840 0.1452 0.5481; 0.3182 0.7040 0.5211; 0.1825 0.2040 0.5211; 0.9582 0.9692 0.5192; 0.5425 0.4692 0.5192; 0.0425 0.5200 0.4808; 0.4581 0.0200 0.4808; 0.6825 0.7852 0.4789; 0.8182 0.2853 0.4789; 0.3167 0.3441 0.4518; 0.1840 0.8441 0.4518; 0.9593 0.1012 0.4446; 0.5414 0.6012 0.4446; 0.4644 0.1829 0.4254; 0.0362 0.6829 0.4254; 0.8108 0.9392 0.4178; 0.6898 0.4392 0.4177; 0.1873 0.4998 0.3908; 0.3133 0.9999 0.3908; 0.5367 0.7628 0.3889; 0.9640 0.2628 0.3889; 0.4645 0.3160 0.3515; 0.0361 0.8161 0.3515; 0.8199 0.5818 0.3497; 0.6807 0.0818 0.3497; 0.3134 0.6384 0.3189; 0.1872 0.1384 0.3189; 0.9663 0.3948 0.3136; 0.5342 0.8948 0.3136; 0.4700 0.4790 0.2888; 0.0305 0.9790 0.2888; 0.8214 0.2348 0.2826; 0.6792 0.7348 0.2826; 0.3387 0.2984 0.2627; 0.1618 0.7984 0.2627; 0.9466 0.5537 0.2607; 0.5540 0.0537 0.2607", "Ti": "0.3381 0.8884 0.7081; 0.1625 0.3884 0.7081; 0.1147 0.6385 0.7063; 0.3860 0.1386 0.7062; 0.6360 0.4740 0.6839; 0.8646 0.9740 0.6839; 0.6398 0.7202 0.6824; 0.8609 0.2202 0.6824; 0.1519 0.6812 0.5816; 0.3488 0.1812 0.5816; 0.3734 0.4295 0.5792; 0.1273 0.9295 0.5792; 0.6362 0.7680 0.5498; 0.8645 0.2680 0.5498; 0.8590 0.5152 0.5487; 0.6418 0.0152 0.5487; 0.3590 0.4740 0.4513; 0.1417 0.9740 0.4513; 0.3644 0.7212 0.4502; 0.1362 0.2212 0.4502; 0.8734 0.5597 0.4208; 0.6273 0.0597 0.4208; 0.6519 0.3080 0.4184; 0.8488 0.8079 0.4184; 0.1397 0.2690 0.3176; 0.3608 0.7690 0.3176; 0.1360 0.5152 0.3161; 0.3646 0.0152 0.3161; 0.6146 0.3506 0.2937; 0.8859 0.8507 0.2937; 0.6625 0.6008 0.2919; 0.8381 0.1008 0.2919"}}, "run_times": ["a crystal's r²SCAN+rVV10 relaxation in VASP, with steps from PET-MAD, 2 runs (12 to 24 atoms): 394 to 976 s each on 16 vCPUs (AMD EPYC, Intel Xeon).", "a search of the faces with the learned potential PET-MAD, 3 runs (96 atoms): 244 to 552 s each on 16 vCPUs (AMD EPYC).", "a film's r²SCAN+rVV10 relaxation in VASP, with steps from PET-MAD (96 atoms): 1,003 s on 32 vCPUs (Intel Xeon).", "relaxations with the learned potential PET-MAD (96 atoms): 29 s on 8 vCPUs (AMD EPYC).", "a film's single points in VASP, in r²SCAN+rVV10, r²SCAN, PBEsol and the LDA, with Bader's charges by critic2 (96 atoms): 2,722 s on 32 vCPUs (AMD EPYC).", "a film's one-shot HSE06 single point in VASP, after one in r²SCAN+rVV10 (96 atoms): 4,021 s on 32 vCPUs (AMD EPYC).", "a crystal's single points in VASP, in r²SCAN+rVV10, r²SCAN, PBEsol and the LDA, with Bader's charges by critic2, 2 runs (24 atoms): 640 to 696 s each on 16 vCPUs (AMD EPYC).", "a crystal's one-shot HSE06 single point in VASP, after one in r²SCAN+rVV10, 2 runs (24 atoms): 318 to 1,116 s each on 16 vCPUs (AMD EPYC, Intel Xeon).", "a crystal's r²SCAN+rVV10 relaxation in VASP, with steps from PET-MAD, 2 runs (6 atoms): 218 to 370 s each on 8 vCPUs (AMD EPYC, Intel Xeon).", "a crystal's single points in VASP, in r²SCAN+rVV10, r²SCAN, PBEsol and the LDA, with Bader's charges by critic2 (6 atoms): 170 s on 8 vCPUs (AMD EPYC).", "a crystal's one-shot HSE06 single point in VASP, after one in r²SCAN+rVV10 (6 atoms): 351 s on 8 vCPUs (AMD EPYC)."]}